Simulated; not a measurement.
{"material": "amorphous As₃₉Ge₁₈Te₂₈Se₁₅", "nominal_atomic_percent": {"As": 39.0, "Ge": 18.0, "Se": 15.0, "Te": 28.0}, "how_its_cells_were_made": "A learned potential (a NEP) cooled 6 melts of about 100 atoms (starting temperature 1200 K) at 0.7 K/ps, under 0.3 GPa, and another, PET-MAD, annealed them. VASP, in r²SCAN+rVV10 without spin, then relaxed each glass's atoms and volume at 0 K. The melts were cooled under a load, which was chosen to bring six trial glasses near their measured densities. So fast a quench leaves more disorder than a real glass has, and the composition may really crystallise or unmix.", "cell": "Number 1 of 6. One cell's values scatter about the glass's.", "atoms_in_the_cell": {"As": 38, "Ge": 18, "Se": 15, "Te": 28}, "structure": {"method": "A learned potential's quench, last relaxed in r²SCAN+rVV10 by our DFT code.", "cubic_cell_side_angstrom": 14.348, "positions_angstrom": {"As": [[13.48, 7.78, 8.01], [2.16, 1.26, 2.18], [5.33, 1.17, 3.48], [2.97, 10.84, 12.94], [7.01, 2.72, 2.45], [0.79, 8.31, 13.38], [6.53, 11.0, 10.52], [3.4, 2.79, 3.66], [8.93, 10.91, 0.61], [10.88, 10.25, 9.59], [0.84, 2.44, 0.44], [4.46, 11.91, 9.44], [0.28, 11.27, 8.2], [3.2, 8.58, 13.87], [4.23, 0.1, 1.41], [7.93, 1.28, 13.51], [12.56, 10.06, 7.75], [14.15, 5.79, 4.91], [4.54, 9.9, 4.44], [6.91, 4.43, 4.21], [8.9, 5.72, 3.4], [11.82, 5.1, 5.48], [14.32, 8.13, 5.65], [7.85, 6.73, 1.4], [12.71, 2.27, 7.92], [10.1, 2.03, 5.34], [8.55, 7.35, 5.24], [9.04, 13.91, 2.05], [5.35, 8.79, 10.75], [9.52, 10.73, 7.5], [2.72, 5.31, 13.26], [10.9, 7.33, 6.13], [0.92, 4.94, 6.92], [1.39, 10.37, 10.23], [3.22, 2.59, 8.54], [4.62, 13.83, 11.03], [2.87, 8.22, 3.77], [0.23, 0.19, 3.63]], "Ge": [[7.73, 9.15, 1.99], [2.07, 9.36, 1.69], [13.9, 9.78, 11.73], [9.56, 14.01, 5.71], [10.35, 0.07, 11.2], [11.73, 12.48, 10.37], [1.43, 8.28, 8.93], [8.02, 2.75, 11.49], [2.01, 1.91, 10.63], [4.19, 4.22, 1.72], [9.24, 1.79, 3.03], [10.1, 2.45, 13.79], [8.77, 7.97, 12.51], [0.33, 2.59, 6.44], [3.9, 6.59, 7.67], [11.24, 12.86, 2.54], [6.97, 7.92, 9.1], [2.47, 2.85, 12.93]], "Se": [[11.13, 10.68, 1.54], [13.85, 2.44, 4.19], [8.52, 13.58, 12.5], [6.23, 6.31, 7.5], [3.13, 5.11, 5.96], [7.21, 9.99, 7.88], [9.39, 1.75, 9.76], [9.18, 10.32, 12.63], [3.16, 8.83, 7.31], [9.46, 4.35, 12.5], [14.26, 8.28, 1.24], [2.2, 13.89, 10.99], [11.83, 4.52, 7.83], [8.72, 9.47, 4.15], [11.8, 1.12, 12.78]], "Te": [[4.71, 1.77, 13.73], [5.53, 1.37, 8.76], [7.76, 13.01, 4.1], [0.28, 6.03, 12.17], [13.15, 14.3, 1.46], [10.19, 7.11, 0.17], [10.88, 3.33, 1.73], [13.94, 2.86, 10.23], [12.28, 7.87, 11.29], [11.84, 12.85, 5.07], [4.65, 6.79, 2.48], [9.17, 7.02, 10.07], [9.03, 13.22, 8.13], [12.14, 8.68, 4.3], [1.59, 4.88, 1.27], [2.88, 11.91, 4.89], [8.08, 3.35, 6.31], [0.51, 11.19, 3.63], [2.7, 6.17, 9.93], [2.17, 0.8, 6.92], [5.48, 10.57, 2.04], [13.51, 13.49, 8.76], [13.04, 12.04, 12.65], [5.11, 13.23, 7.27], [5.42, 11.84, 12.93], [6.21, 7.62, 12.92], [5.78, 3.75, 10.74], [1.68, 11.78, 0.79]]}}, "density": {"method": "The volume that VASP's r²SCAN+rVV10 gave after the learned potential's quench.", "known_error": "It was about 4% under the measured density in 32 chalcogenide glasses and films.", "g_per_cm3": 5.01}, "thermal_conductivity": {"method": "Calculated by the harmonic theory of Allen and Feldman, in r²SCAN+rVV10 without spin, by our plane-wave PAW DFT code. That relaxed the cell's atoms again at its volume, to 0.003 eV/Å, and found its force constants by perturbation theory, at 300 eV and Γ. They were interpolated to 4×4×4 wavevectors, with the long-ranged forces of the Born charges. A mode's diffusivity sums its couplings to the others by the heat flux, and we gave that sum's delta function a Gaussian's standard deviation of 0.38 meV, which is four spacings of the lower half of the modes. The modes have Bose–Einstein statistics, and the structure is frozen at every temperature. Anharmonicity, the long free paths of sound waves, any electrons' heat and a film's interfaces are left out.", "known_error": "It usually reads low, and it failed its check on changes. For about 35 chalcogenide glasses and films at room temperature, it gave a median of about 0.75 of the measured value, and 0.6 to 1.15 for eight in ten. Most bulk selenides read about 0.7, as did Ge₂Sb₂Te₅, the best-measured film, while one laboratory's films and two Te-rich glasses mostly read high. It followed the changes among bulk Ge–Ga–Se glasses, but among like tellurides it did worse than assuming none. Other temperatures are unchecked, and many such glasses soften or crystallise below 600 K.", "at_300_k_w_per_m_k": 0.141, "along_x_y_and_z_at_300_k_w_per_m_k": [0.143, 0.149, 0.13], "by_temperature_w_per_m_k": {"100 K": 0.129, "150 K": 0.136, "200 K": 0.139, "250 K": 0.14, "300 K": 0.141, "400 K": 0.142, "500 K": 0.142, "600 K": 0.142}}, "dielectric_response": {"method": "Perturbation theory in r²SCAN+rVV10 by our DFT code, on one shifted k-point, with the ions' part from the harmonic modes at Γ. One soft mode can dominate that part in a cell.", "known_error": "These weren't checked against measurements, and defect levels in a quenched cell's gap can inflate them. In 99 chalcogenide cells the electronic constant was a median 6% above that of a method in VASP, and the static one 9%. In this cell, the program warned that the k-points may be too few for this response.", "electronic_dielectric_constant": 12.3, "static_dielectric_constant": 17.6, "mean_born_charges_e": {"As": 0.33, "Ge": 1.95, "Se": -1.57, "Te": -0.86}}, "run_times": ["r²SCAN+rVV10 relaxation, perturbation theory with a field and Allen–Feldman sums in our DFT code (99 atoms): 988 s on 16 vCPUs (AMD EPYC)."]}